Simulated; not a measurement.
{"formula": "Dy2OSeF2", "space_group": "P6_3/m", "property": "Bader charges", "method": {"name": "r²SCAN, with Bader's analysis of the density", "program": "our DFT code", "known_error": "In our tests on ten compounds of lanthanides with 4f in the core, our DFT code's charge on the lanthanide was 0.03 to 0.08 e higher than VASP's, and no other element's differed by more."}, "notes": ["Sites are numbered by element in the order of the structure's list, and are given only where an element's atoms differ by 0.05 e or more.", "A Bader charge is not an oxidation state: in a salt it's usually smaller, and in an alloy it also counts how the atoms share the space.", "Our own script averages the atoms' charges, and gives any maximum of the density on a bond between two like atoms of a non-metal or metalloid to those atoms.", "The remaining notes are on the crystal's structure and ground state.", "Dy is calculated as trivalent, with its 4f electrons held in the core, so their moment and levels are left out. Its PAW file is pslibrary's, regenerated with an added f projector that was set by agreement with VASP.", "The gap in r²SCAN is usually too narrow, but the 4f levels that are left out, above all Pr's and Tb's, can really lie inside a wide gap, and make the real one narrower still."], "structure": {"cell": {"a": 13.295, "c": 3.715}, "sites": [["Dy", "6h", 0.0553, 0.2887, 0.25], ["Dy", "6h", 0.1168, 0.6029, 0.25], ["O", "6h", 0.4266, 0.0143, 0.25], ["Se", "6h", 0.4871, 0.281, 0.25], ["F", "6h", 0.0663, 0.7521, 0.25], ["F", "6h", 0.2073, 0.1059, 0.25]], "relaxed_in": "r²SCAN", "starting_structure": "a calculated one from the Materials Project"}, "values": {"mean_charges_e": {"Dy": 2.18, "O": -1.39, "Se": -1.32, "F": -0.82}, "charges_of_unlike_sites_e": {"Dy1": 2.26, "Dy2": 2.09}, "mean_basin_volumes_Å3": {"Dy": 13.7, "O": 11.8, "Se": 29.2, "F": 12.4}}, "ground_state": {"method": "r²SCAN", "program": "our DFT code", "energy_above_hull_meV_per_atom": 0, "magnetic_order_without_4f_moments": "none"}, "run_times": {"this_property": ["Our DFT code, r²SCAN single point with Bader charges (36 atoms, 90 k-points): 24 s on 16 vCPUs (AMD EPYC)."]}}